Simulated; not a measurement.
{"formula": "Zr2FePdSb2", "space_group": "I-42d", "property": "refractive index and optical absorption", "method": {"name": "r²SCAN by independent particles, moved to HSE06's gap, without excitons, local fields, phonons or spin–orbit coupling", "program": "dft", "known_error": "In our tests on 54 crystals with direct gaps over 1.2 eV, it missed the refractive index measured below the gap by 3% on average, while Abbe numbers were about a quarter too high, and absorption near the edge was often only half the measured."}, "notes": ["If p, d or f levels of Sb form a band edge, spin–orbit coupling mixes them, which can brighten a weak or forbidden transition, though not one that parity forbids.", "The onsets share the error of HSE06's gap. In our tests on eight compounds of Cr, Fe, Co or Ni without moments, HSE06's gap was always wider than the measured one, by 0.5 to 2.3 eV, about as much as it lay above plain r²SCAN's."], "caution": "The crystal's structure or ground state is in some doubt; see the notes after the results.", "values": {"refractive_index_at_long_wavelengths": 4.13, "electronic_permittivity": 17.1, "refractive_index_at_589_nm": 6.25, "refractive_index_at_589_nm_by_polarisation": {"across c": 6.23, "along c": 6.3}, "birefringence_at_long_wavelengths": 0.007, "birefringence_at_589_nm": 0.072, "abbe_number": null, "onset_of_direct_absorption_at_1_per_μm_eV": 1.83, "onset_above_band_gap_eV": 0.68, "onset_of_direct_absorption_at_10_per_μm_eV": 1.97, "direct_absorption_at_589_nm_per_μm": 21, "efficiency_of_an_ideal_solar_cell_0.5_μm_thick_by_direct_absorption_percent": 15.1}, "structure": {"cell": {"a": 6.241, "c": 12.358}, "sites": [["Zr", "8d", 0.2376, 0.25, 0.125], ["Fe", "4a", 0, 0, 0], ["Pd", "4b", 0, 0, 0.5], ["Sb", "8d", 0.7644, 0.25, 0.125]], "relaxed_in": "r²SCAN", "starting_structure": "a calculated one from the Open Quantum Materials Database"}, "ground_state": {"method": "r²SCAN", "program": "dft", "energy_above_hull_meV_per_atom": 0, "magnetic_order": "none"}, "notes_on_the_results": {"notes": ["Every transition is moved up by 0.30 eV, which makes the least direct gap 1.44 eV, as in HSE06. The band gap in HSE06 is 1.14 eV, and without phonons nothing is absorbed between the two.", "The transition across r²SCAN's least direct gap, at Γ, is forbidden or nearly so: its Kane energy 2|p|²/m is under 0.01 eV. The first transition at that point whose mean Kane energy is 1 eV or more lies 0.92 eV higher.", "Direct absorption that is under 1 per μm, but can still matter in a thick piece, begins at the least direct gap of 1.44 eV.", "The polarisations' onsets lie close together: their spread, from where one reaches 1 per μm to where all do, is 0.03 eV.", "Up to 8 eV, the mean ε₂, smoothed, has a peak of 31 at 2.5 eV.", "Light of 589 nm lies above the direct gap, so the index there is the real part of a complex one, which we haven't tested and which can change fast with the wavelength. The mean index doesn't rise from 656 nm to 486, where it is 5.68 and 4.88, so it has no Abbe number.", "Sunlight (AM1.5G) offers 42.7 mA/cm² above the band gap of 1.14 eV, of which a film 500 nm thick on a mirror, with no reflection at its front, absorbs 19.7 by direct transitions. With only the radiative loss of a perfect absorber with that gap, a film's efficiency would be 15.1%. With so indirect a gap a real film also absorbs with a phonon's help, as silicon does, and could be far more efficient.", "The remaining notes are on the crystal's structure and ground state.", "Without spin–orbit coupling, a narrow gap in r²SCAN of a compound of Sb, Te, Hg or Tl can be too wide as well as too narrow."]}, "run_times": {"this_property": ["HSE06 single point with band energies (12 atoms, 75 k-points, bands at 6 k-points): 76 s on 16 vCPUs (AMD EPYC).", "r²SCAN single point with independent-particle optics, 2 runs (12 atoms, 147 k-points): 35 s (1 k-point for the optics, 58 empty bands) and 10 min (87 empty bands) on 4 vCPUs (AMD EPYC).", "Together these used 63 vCPU-minutes."]}}